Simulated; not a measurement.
{"formula": "Ba4CeZr3O12", "space_group": "Im-3m", "property": "band gap", "method": {"name": "HSE06, without phonons or spin–orbit coupling, but for the values that name the coupling", "program": "dft", "known_error": "In our three tests on gaps that end in an empty f level, HSE06 without spin–orbit coupling lay 0 to 1.1 eV above the measured optical gap."}, "notes": ["Whether the gap is direct is left open, since the calculated cell is nearly 4 copies of a smaller one, whose bands it folds together."], "values": {"band_gap_eV": 4.35, "gap_type": null, "least_direct_gap_eV": null, "band_gap_with_spin_orbit_eV": 4.3}, "structure": {"cell": {"a": 8.531}, "sites": [["Ba", "8c", 0.25, 0.25, 0.25], ["Ce", "2a", 0, 0, 0], ["Zr", "6b", 0, 0.5, 0.5], ["O", "12d", 0.25, 0, 0.5], ["O", "12e", 0.2583, 0, 0]], "relaxed_in": "r²SCAN", "starting_structure": "a calculated one from the Alexandria database"}, "ground_state": {"method": "r²SCAN", "program": "dft", "energy_above_hull_meV_per_atom": 23, "band_gap_eV": 2.71, "magnetic_order": "none"}, "notes_on_the_results": {"notes": ["The gap with spin–orbit coupling is HSE06's, less the 0.05 eV that the coupling takes from the gap in r²SCAN on this structure."]}, "run_times": {"this_property": ["HSE06 single point with band energies (20 atoms, 3×3×3 k-mesh, bands at 4 k-points): 82 s on 16 vCPUs (Intel Xeon).", "r²SCAN+SOC single point with band energies (20 atoms, 3×3×3 k-mesh, with a search for the band edges over many further k-points): 22 s on 16 vCPUs (Intel Xeon).", "Together these used 28 vCPU-minutes.", "Of these, the runs added for a study of the band edges with spin–orbit coupling (methods run: r²SCAN+SOC) used 5.9 vCPU-minutes.", "A calculation may also rest on runs that weren't added for it."]}}